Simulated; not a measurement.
{"material": "amorphous SiO₂/largely crystalline HfO₂ with an oxide layer of 75% B and 25% Ti", "family": "dipole layers between amorphous silica and largely crystalline hafnia", "design": {"dopant": "B", "codopant": "Ti", "share": 25}, "added_cations_1e14_per_cm2": {"B": 5.44, "Ti": 1.81}, "method": "Learned potentials made this structure. NEP89 quenched the two films, and PET-MAD relaxed them, and then, with every mass set to 25 u, melted the middle of the stack at 5000 K, held it at 3200 K for 4.5 ps, cooled it to 1400 K in 9 ps and then to 100 K, and relaxed it. r²SCAN at 500 eV (PAW, Γ point, dipole correction) then relaxed it for up to 12 steps, towards 0.12 eV/Å. Atoms tagged 0 stayed where the potentials put them, and those tagged 2 moved as one body. The undoped stacks' and crystalline oxides' values were calculated beforehand in the DFT code, with the same PAW files. A threshold shift is the vacuum step of a blank, which is the same stack with a layer of HfO₂, less this stack's.", "check_against_measurements": "This method missed its check: for six elements, differences between mean shifts were 0.32 V off, where 0.25 was allowed and predicting no change gives 0.44. That supports a large change's direction, and not its size. The other quantities are unchecked. No measured shift was compared for B. Measured with Ti alone, in other stacks: about +0.25 V for 1 nm of its oxide (Maeng et al., Applied Physics Letters 96, 082905, 2010).", "limits": "There is no silicon channel, gate metal or fixed charge, and the layer was put at the interface by hand. The potentials have no explicit long-range electrostatics. PET-MAD's energies favour large dipoles more than r²SCAN's do, so it probably exaggerates differences between layers. The slab's free faces can set its gap. The melt's height is fixed by an assumed volume for each oxide, which the added thickness mostly repeats.", "note": "This is one small glass. Its step scatters from glass to glass by 0.6 to 1.2 V, depending on the layer, so only the mean of many is a prediction. A state's shares are as the DFT code divides it among the atoms, and another division would give other shares.", "zero_of_the_shifts": "The blank only adds HfO₂ to HfO₂, which should shift nothing, yet its vacuum step lies 0.26 ± 0.05 V from that of the stack with no layer, for an unknown cause. So the zero of these shifts is unsure by about that much, and those from the blank were mostly more negative than the measured ones. This layer's mean shift is negative from the blank and positive from the stack with no layer, so the calculation doesn't show which way it moves a threshold.", "threshold_shift_of_all_cells_V": {"mean": -0.088, "standard_error": 0.072, "cells": 128, "mean_from_the_stack_with_no_layer": 0.177}, "r2SCAN": {"vacuum_step_hafnia_less_silica_eV": -2.611, "slab_gap_eV": 3.009, "highest_filled_state_shares": {"Si": 0.0, "O": 0.95, "Hf": 0.01, "B": 0.02, "Ti": 0.01}, "lowest_empty_state_shares": {"Si": 0.0, "O": 0.23, "Hf": 0.07, "B": 0.01, "Ti": 0.69}, "threshold_shift_V": 1.068, "largest_force_left_eV_per_angstrom": 0.1, "dopants": {"B": {"effective_coordination_number": 3.3, "oxygen_bond_angstrom": 1.412, "share_of_its_oxygens_on_Si": 0.06, "share_of_its_oxygens_on_Hf": 0.72}, "Ti": {"effective_coordination_number": 4.5, "oxygen_bond_angstrom": 1.88, "share_of_its_oxygens_on_Si": 0.0, "share_of_its_oxygens_on_Hf": 0.8}}, "Si_O_Si_bridges": 46, "oxygens_on_one_Si": 4, "O_O_bonds": 0}, "structure_from_the_learned_potentials": {"cell_angstrom": [10.5, 10.5, 29.0], "elements": "Si O Si Si Si O O O O Si O O Si O O O O O Si O O Si O O Si Si O Si O Si O O O O Si O O Si O Si O O O Si Si O Si Si Si O Si O O O Si O O O O O O O O Si O O O O O Si O O Hf O Hf O O O O O O Hf O O O Hf Hf O Hf O O Hf Hf Hf O O Hf O Hf O O Hf Hf Hf O Hf O O O Hf O O Hf Hf Hf O O O O O O Hf O O Hf O O O O O O O O O O Hf O O Hf Hf O O O O O B B O O B Ti O O O B O O O O O B O Ti O B", "tags": "000010011100010000011100110110011101101110000110110000111001101111001000221212122212212122222111211121122122221122122121122111222221111112111111111111111111111111111", "positions_angstrom": [[8.664, 9.329, 6.38], [10.185, 8.838, 6.319], [7.684, 6.596, 6.233], [7.259, 2.282, 8.659], [7.827, 8.86, 11.759], [2.057, 10.131, 6.301], [5.978, 1.662, 7.865], [2.588, 5.613, 11.504], [4.264, 7.623, 12.052], [2.803, 2.349, 9.277], [9.453, 3.037, 5.386], [3.985, 9.291, 7.776], [4.941, 5.082, 6.406], [10.164, 10.469, 9.549], [10.035, 4.465, 7.635], [1.264, 8.725, 8.365], [8.048, 9.364, 7.9], [1.68, 3.224, 8.432], [7.469, 8.053, 8.7], [3.903, 10.326, 12.415], [3.538, 7.341, 9.62], [2.512, 0.457, 11.73], [6.226, 5.941, 5.89], [8.746, 0.332, 5.77], [5.238, 4.398, 9.357], [3.851, 6.474, 10.972], [8.416, 2.32, 7.544], [9.119, 0.752, 10.521], [4.123, 3.245, 9.461], [5.539, 1.998, 6.32], [4.389, 0.881, 6.049], [0.076, 6.094, 12.349], [0.076, 8.101, 10.675], [7.785, 1.305, 9.807], [3.386, 0.126, 7.09], [2.551, 1.802, 10.802], [0.493, 4.987, 10.046], [2.026, 5.938, 6.254], [8.606, 10.271, 11.682], [4.853, 9.138, 11.836], [6.719, 3.698, 9.286], [6.88, 1.986, 5.397], [7.811, 8.13, 5.632], [4.512, 8.522, 9.078], [0.859, 4.606, 8.549], [9.923, 1.959, 11.185], [9.864, 2.958, 12.455], [1.22, 8.806, 6.743], [1.047, 5.107, 11.56], [5.055, 5.422, 10.612], [9.922, 4.499, 6.006], [8.8, 5.603, 5.611], [1.813, 5.718, 7.855], [5.887, 7.891, 8.559], [10.327, 7.658, 12.227], [0.795, 3.726, 12.342], [6.364, 9.098, 12.393], [4.932, 5.23, 8.01], [3.539, 5.602, 5.788], [1.989, 9.814, 10.691], [1.624, 0.636, 13.06], [0.9, 5.006, 5.49], [4.901, 9.532, 10.263], [0.754, 9.278, 9.795], [7.775, 8.182, 10.271], [8.789, 7.933, 12.66], [4.967, 3.49, 6.096], [1.839, 7.519, 6.001], [0.923, 8.314, 13.2], [8.409, 1.913, 5.973], [7.998, 6.759, 7.848], [3.024, 1.074, 8.334], [6.18, 5.287, 22.088], [7.292, 3.537, 21.797], [4.786, 0.026, 19.475], [10.013, 0.034, 21.6], [5.216, 6.904, 17.824], [7.623, 1.788, 23.611], [8.751, 1.764, 19.267], [4.814, 1.784, 23.563], [10.012, 3.53, 21.596], [3.516, 0.034, 23.186], [2.544, 7.312, 18.246], [2.044, 0.033, 21.794], [7.294, 0.039, 21.798], [1.253, 9.731, 14.434], [0.929, 1.784, 22.077], [6.628, 2.62, 13.126], [0.93, 8.784, 22.079], [2.372, 8.785, 23.609], [2.371, 1.787, 23.603], [8.768, 3.534, 23.184], [0.93, 5.283, 22.078], [7.011, 2.187, 18.237], [5.774, 1.928, 19.986], [9.796, 2.253, 13.892], [6.181, 8.788, 22.086], [10.02, 9.969, 15.164], [9.57, 7.18, 19.441], [6.088, 5.334, 19.944], [4.764, 0.037, 21.604], [4.221, 7.1, 19.531], [1.569, 5.511, 18.096], [8.768, 0.036, 23.186], [7.625, 5.285, 23.614], [9.068, 1.16, 15.281], [10.066, 1.785, 23.556], [4.815, 5.286, 23.562], [2.042, 7.034, 21.796], [6.178, 1.787, 22.087], [4.914, 0.679, 15.549], [0.639, 5.19, 19.954], [3.517, 7.033, 23.188], [3.514, 3.534, 23.187], [10.068, 0.008, 19.462], [10.011, 7.033, 21.596], [4.814, 8.784, 23.559], [7.685, 6.673, 18.54], [2.371, 5.284, 23.608], [7.391, 0.531, 14.423], [3.233, 1.56, 19.494], [8.77, 7.034, 23.187], [7.624, 8.79, 23.613], [0.778, 1.83, 19.913], [9.579, 3.727, 19.55], [1.413, 0.133, 18.471], [4.763, 7.034, 21.603], [10.066, 5.282, 23.553], [4.763, 3.534, 21.604], [2.043, 3.536, 21.791], [10.066, 8.779, 23.555], [4.144, 10.021, 17.492], [5.536, 3.793, 15.197], [7.443, 2.136, 16.297], [0.424, 8.747, 19.999], [6.814, 8.491, 18.034], [0.022, 6.717, 17.842], [7.292, 7.038, 21.803], [4.756, 5.158, 16.692], [4.24, 3.383, 19.603], [10.328, 1.743, 16.803], [5.22, 3.434, 17.895], [2.845, 5.042, 16.617], [8.583, 5.41, 20.196], [6.493, 0.169, 18.35], [5.071, 10.104, 16.359], [7.402, 5.391, 19.296], [7.731, 4.109, 18.573], [3.346, 5.169, 19.4], [7.29, 3.789, 12.927], [6.22, 1.794, 14.773], [8.527, 3.879, 12.325], [0.078, 3.924, 17.723], [5.891, 8.65, 19.852], [5.9, 4.949, 14.475], [1.877, 2.456, 17.838], [5.426, 6.078, 15.068], [2.165, 9.082, 16.09], [6.742, 4.962, 13.406], [8.726, 9.077, 18.73], [0.59, 2.68, 17.356], [6.015, 9.134, 16.315], [2.474, 9.132, 17.84], [3.42, 9.023, 19.674], [1.876, 1.503, 18.912]]}, "structure_after_r2SCAN": {"cell_angstrom": [10.5, 10.5, 29.0], "elements": "Si O Si Si Si O O O O Si O O Si O O O O O Si O O Si O O Si Si O Si O Si O O O O Si O O Si O Si O O O Si Si O Si Si Si O Si O O O Si O O O O O O O O Si O O O O O Si O O Hf O Hf O O O O O O Hf O O O Hf Hf O Hf O O Hf Hf Hf O O Hf O Hf O O Hf Hf Hf O Hf O O O Hf O O Hf Hf Hf O O O O O O Hf O O Hf O O O O O O O O O O Hf O O Hf Hf O O O O O B B O O B Ti O O O B O O O O O B O Ti O B", "tags": "000010011100010000011100110110011101101110000110110000111001101111001000221212122212212122222111211121122122221122122121122111222221111112111111111111111111111111111", "positions_angstrom": [[8.664, 9.329, 6.38], [10.185, 8.838, 6.319], [7.684, 6.596, 6.233], [7.259, 2.282, 8.659], [7.827, 8.835, 11.755], [2.057, 10.131, 6.301], [5.978, 1.662, 7.865], [2.665, 5.604, 11.463], [4.29, 7.625, 12.05], [2.82, 2.361, 9.263], [9.453, 3.037, 5.386], [3.985, 9.291, 7.776], [4.941, 5.082, 6.406], [10.192, 10.504, 9.597], [10.035, 4.465, 7.635], [1.264, 8.725, 8.365], [8.048, 9.364, 7.9], [1.68, 3.224, 8.432], [7.469, 8.053, 8.7], [3.898, 10.329, 12.423], [3.544, 7.342, 9.614], [2.536, 0.477, 11.707], [6.226, 5.941, 5.89], [8.746, 0.332, 5.77], [5.258, 4.404, 9.349], [3.91, 6.484, 10.951], [8.416, 2.32, 7.544], [9.124, 0.763, 10.567], [4.134, 3.26, 9.462], [5.539, 1.998, 6.32], [4.389, 0.881, 6.049], [0.241, 6.163, 12.407], [0.116, 8.139, 10.732], [7.811, 1.334, 9.827], [3.386, 0.126, 7.09], [2.576, 1.815, 10.786], [0.498, 5.049, 10.037], [2.026, 5.938, 6.254], [8.607, 10.245, 11.694], [4.862, 9.149, 11.847], [6.735, 3.704, 9.277], [6.88, 1.986, 5.397], [7.811, 8.13, 5.632], [4.512, 8.522, 9.078], [0.859, 4.606, 8.549], [9.894, 1.948, 11.316], [9.952, 3.081, 12.453], [1.22, 8.806, 6.743], [1.118, 5.166, 11.525], [5.121, 5.443, 10.6], [9.922, 4.499, 6.006], [8.8, 5.603, 5.611], [1.813, 5.718, 7.855], [5.887, 7.891, 8.559], [10.342, 7.699, 12.279], [0.908, 3.761, 12.259], [6.374, 9.112, 12.404], [4.932, 5.23, 8.01], [3.539, 5.602, 5.788], [2.022, 9.819, 10.687], [1.617, 0.73, 13.015], [0.9, 5.006, 5.49], [4.901, 9.527, 10.27], [0.772, 9.294, 9.802], [7.778, 8.167, 10.27], [8.774, 7.884, 12.65], [4.967, 3.49, 6.096], [1.839, 7.519, 6.001], [0.779, 8.454, 13.349], [8.409, 1.913, 5.973], [7.998, 6.759, 7.848], [3.024, 1.074, 8.334], [6.285, 6.049, 21.993], [7.397, 4.299, 21.703], [4.903, 0.749, 19.382], [10.118, 0.796, 21.505], [5.343, 7.591, 17.698], [7.728, 2.55, 23.517], [8.818, 2.544, 19.306], [4.919, 2.546, 23.469], [10.117, 4.292, 21.501], [3.621, 0.796, 23.092], [2.66, 7.983, 18.237], [2.149, 0.795, 21.7], [7.399, 0.801, 21.703], [1.196, 9.954, 14.451], [1.034, 2.546, 21.982], [6.634, 3.073, 13.032], [1.035, 9.546, 21.984], [2.477, 9.547, 23.514], [2.476, 2.549, 23.508], [8.873, 4.296, 23.09], [1.035, 6.045, 21.983], [7.129, 2.945, 18.184], [5.879, 2.673, 19.902], [9.947, 2.574, 13.982], [6.286, 9.55, 21.991], [10.076, 10.399, 15.36], [9.723, 7.928, 19.325], [6.204, 6.126, 19.853], [4.869, 0.799, 21.509], [4.379, 7.777, 19.426], [1.702, 6.198, 17.977], [8.872, 0.798, 23.092], [7.73, 6.047, 23.519], [9.162, 1.615, 15.418], [10.171, 2.547, 23.461], [4.92, 6.048, 23.467], [2.147, 7.796, 21.701], [6.283, 2.549, 21.992], [4.977, 1.349, 15.457], [0.746, 5.945, 19.845], [3.622, 7.795, 23.093], [3.619, 4.296, 23.092], [10.184, 0.795, 19.306], [10.116, 7.795, 21.501], [4.919, 9.546, 23.464], [7.823, 7.438, 18.461], [2.476, 6.046, 23.513], [7.521, 1.074, 14.479], [3.361, 2.284, 19.405], [8.875, 7.797, 23.092], [7.729, 9.553, 23.518], [0.919, 2.565, 19.818], [9.667, 4.493, 19.476], [1.594, 0.834, 18.422], [4.868, 7.797, 21.508], [10.171, 6.044, 23.458], [4.868, 4.296, 21.509], [2.148, 4.298, 21.696], [10.171, 9.542, 23.46], [4.244, 10.722, 17.424], [5.764, 4.391, 15.152], [7.571, 2.77, 16.268], [0.515, 9.516, 19.895], [6.957, 9.238, 17.934], [0.163, 7.426, 17.729], [7.397, 7.8, 21.708], [4.939, 5.857, 16.542], [4.346, 4.103, 19.508], [10.327, 2.271, 17.062], [5.349, 4.172, 17.821], [3.025, 5.778, 16.529], [8.698, 6.177, 20.122], [6.599, 0.911, 18.263], [5.142, 10.784, 16.277], [7.527, 6.169, 19.21], [7.842, 4.88, 18.483], [3.45, 5.868, 19.342], [7.429, 4.169, 12.834], [6.348, 2.384, 14.73], [8.679, 4.083, 12.275], [0.169, 4.584, 17.626], [6.032, 9.388, 19.748], [6.141, 5.489, 14.361], [1.979, 3.14, 17.731], [5.649, 6.658, 14.87], [2.319, 9.619, 16.061], [6.99, 5.396, 13.298], [8.871, 9.851, 18.563], [0.65, 3.307, 17.364], [6.091, 9.824, 16.235], [2.595, 9.8, 17.811], [3.568, 9.716, 19.603], [2.02, 2.206, 18.828]]}, "run_times": ["melt and quench of 2 cells with the learned potential PET-MAD, 64 runs (165 atoms): 2,406 to 5,073 s each on 4 vCPUs (AMD EPYC, Intel Xeon).", "r²SCAN relaxation, 128 runs (165 atoms): 118 to 1,093 s each on 16 vCPUs (AMD EPYC, Intel Xeon).", "HSE06 single point, 4 runs (165 atoms): 463 to 652 s each on 16 vCPUs (AMD EPYC, Intel Xeon)."]}